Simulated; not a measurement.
{"formula": "CrMnGaC", "space_group": "P-3m1", "property": "magnetic moments under pressure", "method": {"name": "r²SCAN, from cells of slightly less and more volume with the shape and atoms relaxed, at 0 K", "program": "dft", "known_error": "In our tests of r²SCAN on three strongly magnetic metals, the net moment's fall with pressure was within 12% of the measured one in two of them, but three times too small in YFe₂, and in 29 crystals whose d ln m/d ln V was 1 or more, another meta-GGA found no magnetic order in half, and typically differed by a factor of two in the rest."}, "notes": ["r²SCAN can give V, Cr or Mn moments that are too large, or that the real metal lacks, and may then make it far too soft. In one test, on ten metals in which a third or more of the atoms were of those elements and had at least 1 μB, three bulk moduli were 24 to 43% below the measured ones, and the rest within 18%.", "The remaining notes are on the crystal's structure and ground state.", "r²SCAN puts the magnetic metals Cr, Fe and Co too low in energy beside many of their compounds, so one that has been made can seem unstable, most of all where that element is among its competing phases.", "r²SCAN can give a metal moments that are too large, or that the real one lacks, and can choose the wrong order."], "caution": "The crystal's structure or ground state is in some doubt; see the notes after the results.", "structure": {"cell": {"a": 2.887, "c": 12.54}, "sites": [["Cr", "2d", "1/3", "2/3", 0.0868], ["Mn", "2d", "1/3", "2/3", 0.4119], ["Ga", "2d", "1/3", "2/3", 0.75], ["C", "1a", 0, 0, 0], ["C", "1b", 0, 0, 0.5]], "relaxed_in": "r²SCAN", "starting_structure": "a calculated one from the Open Quantum Materials Database"}, "values": {"log_moment_slope_with_log_volume": 1.44, "hydrostatic_bulk_modulus_GPa": 153}, "ground_state": {"method": "r²SCAN", "program": "dft", "energy_above_hull_meV_per_atom": 20, "magnetic_order": "antiferromagnetic"}, "notes_on_the_results": {"notes": ["With 2% less and more volume (steps of 0.02 in ln V), and the shape and atoms relaxed, in the same magnetic order, the pressure changes by +3.22 and −2.91 GPa, which is a bulk modulus of 153 GPa. Each 1% of volume changes a by 0.34% and c by 0.32%.", "The integral of the spin density's size, which is 1.20 μB per atom, changes by −2.87% when squeezed and by +2.88% when stretched, so d ln m/d ln V is 1.44.", "The remaining notes are on the crystal's structure and ground state.", "In its magnetic order, a distortion strains the crystal by up to 0.7% and shifts atoms by up to 0.06 Å, which is averaged out in the structure that is given."]}, "run_times": {"this_property": ["r²SCAN relaxation in a fixed cell, 7 runs (16 atoms, 480 k-points, spin-polarised): from 34 s (4 steps) to 70 s (5 steps) on 16 vCPUs, summing to 6.3 min."]}}